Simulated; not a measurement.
{"formula": "Ba2GaGeN", "space_group": "P2_1/m", "property": "point defect", "of": {"defect": "N on Ge's site"}, "method": {"name": "HSE06 supercell at one k-point, with the atoms held where r²SCAN+rVV10 left them after a search in PBEsol, and corrected for its size", "program": "VASP 6.6.1, with our DFT code for the band gap and the permittivities, and pydefect 0.10.1 for the correction", "known_error": "This sort of defect wasn't checked systematically, but donors' levels deeper than 0.1 eV were 0.3 eV from measured ones on average, and anion vacancies' 0.5 eV; those tests had no host whose gap r²SCAN closes."}, "notes": ["Only the nearest neighbours are listed, so longer bonds may be left out.", "A shallow level's depth isn't the hybrid's own, since the model takes its mass and permittivity from the study in r²SCAN."], "caution": "Some of these results are doubtful; see the notes after them.", "structure": {"cell": {"a": 7.246, "b": 4.184, "c": 9.265, "beta": 108.86}, "sites": [["Ba", "2e", 0.1887, 0.25, 0.3819], ["Ba", "2e", 0.2033, 0.25, 0.9609], ["Ga", "2e", 0.5398, 0.25, 0.754], ["Ge", "2e", 0.6575, 0.25, 0.297], ["N", "2e", 0.8146, 0.25, 0.8281]], "relaxed_in": "r²SCAN+rVV10", "starting_structure": "a measured one from the Crystallography Open Database"}, "values": {"host_band_gap_eV": 0.38, "stable_charges": [1, 0], "transition_levels": [{"charges": "+1/0", "above_valence_band_eV": 0.38, "below_conduction_band_eV": 0.0, "kind": "shallow donor"}]}, "ground_state": {"method": "r²SCAN+rVV10", "program": "our DFT code", "energy_above_hull_meV_per_atom": 0, "magnetic_order": "none"}, "notes_on_the_results": {"notes": ["Charges from +1 to −1 were calculated, in a supercell of 50 atoms whose images lie 10.6 Å apart. There, at one mean-value k-point, away from Γ, VASP relaxed ten defect structures with PBEsol, and then, with r²SCAN+rVV10, the best at each charge that the defect held. A relaxation stops, often at its first step in the second functional, once it is predicted to gain under 4 meV more in the first or 8 meV in the second, and that gain is counted. One that runs out of steps may have up to 50 meV left. The size correction (after Kumagai and Oba) uses a static permittivity of 16 to 39 by axis, from our DFT code's perturbation theory with r²SCAN. That functional gives this crystal a direct gap of only 0.51 eV, so the permittivity is a rough one, from a coarse k-mesh that avoids the points of high symmetry.", "VASP then ran HSE06 on two of the defect's structures and on the perfect cell, with the atoms held. Those are the states that were stable in r²SCAN or might become so, and the hybrid hasn't tested any other charge. The valence-band top is the perfect cell's highest level, moved by r²SCAN's step from its k-point to the true top, and the gap of 0.4 eV is HSE06's by our DFT code.", "As the Fermi level rises through the gap, the defect's charge goes from +1 to 0. (+1/0) is shallow: no deeper state of its electron was found, and a hydrogen-like model with a calculated band mass of 0.46 free-electron masses binds it by under 0.01 eV. No negative state was found to be stable in the gap.", "Counting from the valence-band top, the study from r²SCAN+rVV10's energies, in the same gap, has (+1/0) shallow, under 0.01 eV from the conduction-band bottom by a hydrogen-like model.", "At a charge of +1, it has 2 Ga at 1.98 Å and 2 Ba at 3.30 to 3.37 Å, where Ge had 2 Ga at 2.49 Å and 2 Ba at 3.51 Å, and lies 0.7 Å off the site.", "In HSE06 some of the charge is in a band at a charge of 0, so that state is left out.", "At a charge of −1 the extra electrons spread widely from each of the search's usual starting structures that settled in PBEsol, whose conduction band lies too low. So three distorted starting structures were relaxed again at a k-point where that band lies 0.33 eV higher. None gave a settled structure with those electrons localised in the gap. A DX centre isn't ruled out.", "These further numbers aren't settled. A state at a charge of 0 isn't counted, since some of the charge is in a band. If it is counted, then by HSE06's own states, at +1 and 0, (+1/0) lies 0.12 eV inside the conduction band. The energy of so spread an electron depends on the cell. At its one k-point, the perfect crystal's lowest empty level lies 0.31 eV above the conduction-band bottom, and the electron gains up to 0.10 eV by exchange with itself.", "In r²SCAN+rVV10 the crystal's bands meet or nearly do, so its step to the valence-band top is rough.", "The remaining notes are on the crystal's structure and ground state.", "In r²SCAN+rVV10, a gap as narrow as this crystal's is often half the real one, or less."]}, "run_times": {"this_property": ["Our DFT code, r²SCAN single point, 2 runs (10 atoms): 8 s (36 k-points) and 14 s (144 k-points) on 4 vCPUs (AMD EPYC).", "Our DFT code, r²SCAN single point with band energies (10 atoms, 96 k-points, bands at 160 k-points): 14 s on 16 vCPUs (AMD EPYC).", "Our DFT code, r²SCAN single point with band energies, 2 runs (10 atoms, 96 k-points): 13 s (bands at 15 k-points) and 14 s (bands at 22 k-points) on 4 vCPUs (AMD EPYC).", "Our DFT code, HSE06 single point with band energies, 4 runs (10 atoms, 70 k-points): from 3.0 min (bands at 2 k-points) to 6.0 min (bands at 14 k-points) on 16 vCPUs (AMD EPYC), summing to 18 min.", "Our DFT code, r²SCAN single point with band energies (10 atoms, 72 k-points, bands at 4 k-points): 13 s on 4 vCPUs (AMD EPYC).", "Our DFT code, r²SCAN DFPT permittivity and Born charges with their ground state (10 atoms, 36 k-points): 2.1 min on 16 vCPUs (AMD EPYC).", "Our DFT code, r²SCAN DFPT Γ-point phonons with their ground state (10 atoms, 36 k-points): 7.4 min on 16 vCPUs (AMD EPYC).", "pydefect, finite-size charge corrections, 9 runs: 2 to 3 s each on 4 vCPUs (AMD EPYC), summing to 20 s.", "Its runs, timed or not, include those on the perfect crystal, and the semilocal search for the defect's structures."]}}